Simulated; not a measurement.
{"formula": "K2CuH2F8", "space_group": "P2_1/c", "property": "magnetic ordering temperature, exchange couplings and magnons", "method": {"name": "r²SCAN fit to collinear orders' energies, with a classical Monte Carlo", "program": "The DFT code and UppASD 6.0.2", "known_error": "Our tests had too few crystals with such spins to give its error."}, "notes": ["These values belong to the calculated collinear order, which may well not be the real one, and another order would have others.", "The couplings are from the energies of collinear orders, with the relaxed crystal held. 15 runs were made, in cells of up to 52 atoms. The k-meshes have 27 to 54 points.", "The Curie–Weiss temperature is much rougher than an ordering temperature, and can have the wrong sign where couplings compete.", "With the same couplings, quantum spins S would have mean-field and Curie–Weiss temperatures (S + 1)/S times as large as these classical ones.", "The remaining notes are on the crystal's structure and ground state.", "r²SCAN can choose the wrong magnetic order, or give one to a crystal that really has none."], "caution": "Some of these results are doubtful; see the notes after them.", "values": {"curie_temperature_K": null}, "structure": {"cell": {"a": 5.184, "b": 8.037, "c": 8.315, "beta": 92.65}, "sites": [["K", "4e", 0.4226, 0.1845, 0.7112], ["Cu", "2a", 0, 0, 0], ["H", "4e", 0.1374, 0.6706, 0.0536], ["F", "4e", 0.0932, 0.2291, 0.9608], ["F", "4e", 0.1647, 0.0079, 0.1921], ["F", "4e", 0.2855, 0.5668, 0.4123], ["F", "4e", 0.3007, 0.6098, 0.0613]], "relaxed_in": "r²SCAN", "starting_structure": "a guess, made by putting other elements into another crystal's structure, and relaxing or resizing it with learned potentials"}, "ground_state": {"method": "r²SCAN", "program": "dft", "energy_above_hull_meV_per_atom": 0, "magnetic_order": "ferromagnetic", "kind_of_order_is_decided_in_this_method": false}, "notes_on_the_results": {"notes": ["This fit gave KCuF₃ five times its measured temperature, so with spins on Cu none of the figures below is given as a value.", "They are fitted to E = −Σ J e·e over pairs of unit vectors, so a positive J favours parallel spins. There are 5 couplings, out to 8.3 Å, which take in those of longer bonds. The fit has no separate term for one bond within that reach, at 7.89 Å, so its coupling is either missing or taken in by others. The fit misses the energies by 0.00 meV per spin, where those energies span 0.18 meV per spin. The spins are Cu 1.0 μB, by the orders' net moments. One of the orders lies 0.18 meV per spin below the calculated order.", "The chief couplings in meV, each with the first atom's number of such neighbours: Cu–Cu −0.07 (2 at 5.18 Å), −0.01 (4 at 5.78 Å), 0.00 (4 at 7.64 Å), 0.00 (2 at 8.04 Å), 0.00 (2 at 8.32 Å).", "All of one atom's couplings add up to: Cu −0.18 meV.", "Cooled in UppASD, the model ends in another collinear order, 0.18 meV per spin below this order. In that state the Cu–Cu pairs at 5.18 Å that are parallel in this order have a mean cosine of −1.00, and the Cu–Cu pairs at 5.78 Å that are parallel in this order have a mean cosine of −1.00.", "In a classical Monte Carlo (UppASD) the cooled state orders at 0.37 K, against 0.67 K in mean field. That state isn't the collinear order that was calculated. The Curie–Weiss temperature is −0.70 K for these classical spins.", "The remaining notes are on the crystal's structure and ground state.", "The magnetic order is undecided, since the lowest states are too close to rank with confidence.", "Without a U, the gap in r²SCAN of a compound with moments on an open d shell can be several times too narrow."]}, "run_times": {"this_property": ["r²SCAN single point, 15 runs (spin-polarised): from 16 s (26 atoms, 54 k-points) to 59 s (52 atoms, 36 k-points) on 16 vCPUs, summing to 8.9 min.", "UppASD, classical Heisenberg Monte Carlo temperature scan with the model's ground state (2 spins and 14 couplings per cell, supercells of some thousands of spins): 45 s on 16 vCPUs (AMD EPYC).", "Together these used 2.6 vCPU-hours."]}}